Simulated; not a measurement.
{"formula": "CeOs4P12", "space_group": "Im-3", "property": "relaxed structure and ground state", "method": {"name": "LDA", "program": "dft", "in_general": "The crystal is relaxed with density functional theory in a plane-wave PAW code, using LDA, the local density approximation, with spin. DFT starts from a learned potential's guess (PET-MAD or PET-OMat) where that lies near the starting structure, and from the starting structure too where the guess goes far. A few collinear magnetic orders are tried wherever a moment survives, and the relaxation keeps the starting symmetry unless such an order lowers it. All this is at 0 K, for perfectly ordered crystals, without zero-point energy, spin–orbit coupling, a Hubbard U or long-range dispersion forces.", "caveats": ["Its PAW files were made for PBE, and in tests two programs' LDA formation energies typically differed by 0.01 eV per atom, and by 0.02 in oxides."]}, "notes": ["Ce's 4f electrons are in the valence. Functionals often place such levels poorly, and we haven't tested LDA on them."], "values": {"volume_Å3_per_atom": 15.11, "density_g_per_cm3": 8.23, "formation_energy_eV_per_atom": -0.722, "band_gap_eV": 0.21, "least_direct_gap_eV": 0.21, "magnetic_order": "none"}, "structure": {"cell": {"a": 8.009}, "sites": [["Ce", "2a", 0, 0, 0], ["Os", "8c", 0.25, 0.25, 0.25], ["P", "24g", 0, 0.1438, 0.3548]], "relaxed_in": "LDA", "starting_structure": "a calculated one from the Materials Project", "before_relaxation": {"space_group": "Im-3", "cell": {"a": 8.084}, "sites": [["Ce", "2a", 0, 0, 0], ["Os", "8c", 0.25, 0.25, 0.25], ["P", "24g", 0, 0.143, 0.3555]]}}, "notes_on_the_results": {"notes": ["Relaxed CeOs₄P₁₂: space group Im-3, 17 atoms in the primitive cell, 15.11 Å³ per atom, 8.23 g/cm³", "Neighbours: Ce has 12 P at 3.07 Å and 8 Os at 3.47 Å. Os has 6 P at 2.33 Å and 2 Ce at 3.47 Å [OsP₆ octahedron, angles 83 to 97°]. P has 2 P at 2.30 and 2.33 Å, 2 Os at 2.33 Å and 1 Ce at 3.07 Å.", "Formation energy: −0.722 eV per atom, from fcc Ce (space group Fm-3m), hcp Os (space group P6_3/mmc) and black P (space group Cmce; measured enthalpies usually start from red P or else from white P, which lies higher).", "Magnetism: no moments. No lower state came from starting with parallel or opposed spins.", "Band gap (LDA): 0.21 eV, direct, at Γ. The conduction bands are as low at a point near k = (0.25, 0.25, 0.25), to within 0.01 eV. Here k is in the reciprocal axes of the conventional cell."]}, "run_times": {"this_calculation": ["LDA single point, 7 runs: from 2 s (17 atoms, 4×4×4 k-mesh, light settings) to 23 s (34 atoms, 3×3×3 k-mesh, spin-polarised, light settings) on 4 vCPUs (AMD EPYC), summing to 74 s.", "LDA single point (34 atoms, 32 k-points, spin-polarised, light settings): 30 s on 16 vCPUs (AMD EPYC).", "LDA relaxation (17 atoms, 5×5×5 k-mesh, 5 steps): 18 s on 4 vCPUs (AMD EPYC).", "LDA single point with band energies, 2 runs (17 atoms, 5×5×5 k-mesh): 4 s (bands at 9 k-points) and 8 s (bands at 36 k-points) on 4 vCPUs (AMD EPYC).", "Together these used 15 vCPU-minutes."]}}